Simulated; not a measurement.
{"formula": "C9H14O2", "space_group": "P2_1", "property": "band gap under pressure", "method": {"name": "r²SCAN+rVV10, from cells of slightly less and more volume with the shape and atoms relaxed, at 0 K", "program": "dft", "known_error": "In our tests of r²SCAN on nine mostly stiff crystals without moments, the gap's dE/d ln V was on average 1.0 eV from the measured one and its dE/dP 7 meV per GPa, though a soft crystal's error per GPa can be many times that."}, "notes": ["Its molecules, chains or layers are only weakly bound to one another, so the modulus, and any slope per GPa, is rough.", "The remaining notes are on the crystal's structure and ground state.", "In a crystal of molecules, the gap in r²SCAN+rVV10 was typically 35 to 45% narrower than by G₀W₀ in our tests."], "caution": "Some of these results are doubtful; see the notes after them.", "values": {"gap_slope_with_pressure_meV_per_GPa": -22.7, "gap_slope_with_log_volume_eV": 0.25, "least_direct_gap_slope_with_log_volume_eV": 0.19, "hydrostatic_bulk_modulus_GPa": 10.9}, "structure": {"cell": {"a": 5.972, "b": 6.636, "c": 10.022, "beta": 94.59}, "sites": [["C", "2a", 0.0291, 0, 0.1881], ["C", "2a", 0.0795, 0.1059, 0.6871], ["C", "2a", 0.1388, 0.9079, 0.0675], ["C", "2a", 0.1595, 0.6895, 0.3207], ["C", "2a", 0.1811, 0.9221, 0.3084], ["C", "2a", 0.281, 0.622, 0.2002], ["C", "2a", 0.2877, 0.6097, 0.4485], ["C", "2a", 0.3585, 0.808, 0.1312], ["C", "2a", 0.4135, 0.9463, 0.2542], ["H", "2a", 0.039, 0.164, 0.1858], ["H", "2a", 0.0308, 0.8001, 0.0111], ["H", "2a", 0.0751, 0.9418, 0.6787], ["H", "2a", 0.1467, 0.4579, 0.8097], ["H", "2a", 0.1769, 0.1445, 0.7803], ["H", "2a", 0.1674, 0.165, 0.6038], ["H", "2a", 0.1579, 0.9991, 0.4025], ["H", "2a", 0.1908, 0.0225, -0.0018], ["H", "2a", 0.1998, 0.6526, 0.5358], ["H", "2a", 0.2965, 0.4453, 0.4444], ["H", "2a", 0.459, 0.6674, 0.4629], ["H", "2a", 0.4476, 0.1006, 0.2241], ["H", "2a", 0.4535, 0.3699, 0.0169], ["H", "2a", 0.4473, 0.3899, 0.6794], ["O", "2a", 0.3116, 0.4486, 0.1671], ["O", "2a", 0.4789, 0.2598, 0.955]], "relaxed_in": "r²SCAN+rVV10", "starting_structure": "a measured one from the Crystallography Open Database"}, "ground_state": {"method": "r²SCAN+rVV10", "program": "dft", "energy_above_hull_meV_per_atom": 128, "band_gap_eV": 3.96, "magnetic_order": "none"}, "notes_on_the_results": {"notes": ["With 2% less and more volume (steps of 0.02 in ln V), and the shape and atoms relaxed, the pressure changes by +0.24 and −0.20 GPa, which is a bulk modulus of 10.9 GPa. Each 1% of volume changes a by 0.38%, b by 0.36% and c by 0.25%, and the angles too.", "The r²SCAN+rVV10 gap changes by −5 meV when squeezed and by +5 meV when stretched, so dE/d ln V is 0.25 eV and dE/dP is −22.7 meV per GPa.", "The least direct gap changes by −4 meV when squeezed and by +4 meV when stretched, so its dE/d ln V is 0.19 eV and its dE/dP is −17.9 meV per GPa.", "A slope of under 1 eV in the volume is within the method's error, so even its sign is unsure."]}, "run_times": {"this_property": ["r²SCAN+rVV10 relaxation in a fixed cell, 9 runs (50 atoms, 108 k-points): from 25 s (5 steps) to 74 s (8 steps) on 16 vCPUs, summing to 7.0 min.", "r²SCAN+rVV10 single point with band energies, 3 runs (50 atoms, 24 k-points, bands at 37 k-points): 9 to 20 s each on 16 vCPUs, summing to 41 s.", "Together these used 2.0 vCPU-hours."]}}